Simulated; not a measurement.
{"material": "amorphous SiO₂/largely crystalline HfO₂ with an oxide layer of 75% Ti and 25% Bi", "family": "dipole layers between amorphous silica and largely crystalline hafnia", "design": {"dopant": "Ti", "codopant": "Bi", "share": 25}, "added_cations_1e14_per_cm2": {"Bi": 1.81, "Ti": 5.44}, "method": "Learned potentials made this structure. NEP89 quenched the two films, and PET-MAD relaxed them, and then, with every mass set to 25 u, melted the middle of the stack at 5000 K, held it at 3200 K for 4.5 ps, cooled it to 1400 K in 9 ps and then to 100 K, and relaxed it. r²SCAN at 500 eV (PAW, Γ point, dipole correction) then relaxed it for up to 12 steps, towards 0.12 eV/Å. Atoms tagged 0 stayed where the potentials put them, and those tagged 2 moved as one body. The undoped stacks' and crystalline oxides' values were calculated beforehand in the DFT code, with the same PAW files. A threshold shift is the vacuum step of a blank, which is the same stack with a layer of HfO₂, less this stack's.", "check_against_measurements": "This method missed its check: for six elements, differences between mean shifts were 0.32 V off, where 0.25 was allowed and predicting no change gives 0.44. That supports a large change's direction, and not its size. The other quantities are unchecked. No measured shift was compared for Bi. Measured with Ti alone, in other stacks: about +0.25 V for 1 nm of its oxide (Maeng et al., Applied Physics Letters 96, 082905, 2010).", "limits": "There is no silicon channel, gate metal or fixed charge, and the layer was put at the interface by hand. The potentials have no explicit long-range electrostatics. PET-MAD's energies favour large dipoles more than r²SCAN's do, so it probably exaggerates differences between layers. The slab's free faces can set its gap. The melt's height is fixed by an assumed volume for each oxide, which the added thickness mostly repeats.", "note": "This is one small glass. Its step scatters from glass to glass by 0.6 to 1.2 V, depending on the layer, so only the mean of many is a prediction. A state's shares are as the DFT code divides it among the atoms, and another division would give other shares.", "zero_of_the_shifts": "The blank only adds HfO₂ to HfO₂, which should shift nothing, yet its vacuum step lies 0.26 ± 0.05 V from that of the stack with no layer, for an unknown cause. So the zero of these shifts is unsure by about that much, and those from the blank were mostly more negative than the measured ones.", "threshold_shift_of_all_cells_V": {"mean": -0.28, "standard_error": 0.057, "cells": 126, "mean_from_the_stack_with_no_layer": -0.018}, "r2SCAN": {"vacuum_step_hafnia_less_silica_eV": -1.347, "slab_gap_eV": 3.096, "highest_filled_state_shares": {"Si": 0.0, "O": 0.95, "Hf": 0.05, "Ti": 0.0, "Bi": 0.0}, "lowest_empty_state_shares": {"Si": 0.0, "O": 0.2, "Hf": 0.05, "Ti": 0.76, "Bi": 0.0}, "threshold_shift_V": -0.269, "largest_force_left_eV_per_angstrom": 0.08, "dopants": {"Bi": {"effective_coordination_number": 2.98, "oxygen_bond_angstrom": 2.139, "share_of_its_oxygens_on_Si": 0.29, "share_of_its_oxygens_on_Hf": 0.57}, "Ti": {"effective_coordination_number": 4.46, "oxygen_bond_angstrom": 1.886, "share_of_its_oxygens_on_Si": 0.26, "share_of_its_oxygens_on_Hf": 0.74}}, "Si_O_Si_bridges": 42, "oxygens_on_one_Si": 12, "O_O_bonds": 0}, "structure_from_the_learned_potentials": {"cell_angstrom": [10.5, 10.5, 29.0], "elements": "Si O Si O O O O O O Si O O O O Si Si O Si O Si O O O O Si O Si Si O O Si O O Si Si Si O O O Si O Si O O O Si Si Si Si O O O O O O O O O O O Si Si O O Si O O Si O O O O Hf O O O O O O O O O O O Hf Hf Hf O Hf O O O O O Hf Hf O O Hf O Hf O O O Hf O O O O Hf Hf O O Hf O O O O Hf Hf O O Hf Hf O O Hf O O Hf O O O Hf Hf O O O Hf O Hf O Hf O O O Ti Ti O O O O Ti O O O O Ti O Bi O O Ti Ti O Bi O", "tags": "11101010110010101110000110000110000010011010110111100110111000100001110011112122211211121222111221212222121122212221211121121112211112211221222211111111111111111111111", "positions_angstrom": [[7.346, 0.12, 11.451], [2.229, 4.36, 12.613], [5.178, 8.713, 11.954], [9.895, 1.526, 6.142], [6.126, 3.978, 12.103], [2.95, 8.216, 5.42], [4.044, 9.826, 12.417], [3.954, 6.67, 8.844], [0.067, 0.814, 10.373], [10.274, 0.759, 12.002], [7.539, 0.433, 5.373], [5.524, 9.154, 5.345], [0.714, 0.289, 16.102], [8.316, 4.594, 7.785], [7.169, 3.894, 15.304], [4.426, 3.384, 8.668], [2.15, 8.436, 17.853], [7.214, 4.549, 8.931], [1.964, 2.47, 10.475], [0.412, 2.685, 6.685], [1.203, 8.597, 7.331], [1.874, 0.763, 8.309], [1.94, 2.366, 6.268], [6.926, 5.779, 10.012], [8.763, 5.621, 13.75], [10.326, 4.081, 6.12], [7.068, 9.426, 5.815], [8.041, 10.284, 8.414], [0.317, 2.795, 8.314], [5.047, 8.555, 10.326], [4.106, 0.639, 13.37], [9.375, 7.399, 7.365], [2.1, 6.208, 6.914], [9.219, 7.242, 5.748], [4.06, 9.236, 6.074], [2.875, 1.327, 7.119], [4.118, 2.09, 12.466], [3.12, 4.274, 8.339], [8.546, 5.795, 5.423], [7.311, 4.761, 11.256], [6.658, 9.359, 12.196], [1.636, 7.568, 6.141], [8.405, 4.092, 14.244], [5.764, 4.244, 8.314], [7.782, 3.59, 10.172], [5.382, 2.636, 11.538], [8.265, 1.59, 6.25], [3.998, 8.257, 9.116], [1.374, 7.531, 10.294], [4.611, 3.007, 10.2], [7.672, 10.151, 9.946], [0.289, 7.352, 5.215], [3.415, 0.221, 6.075], [1.336, 7.358, 11.874], [5.055, 7.358, 12.878], [9.588, 9.929, 8.079], [2.101, 8.507, 15.023], [6.31, 1.353, 11.396], [8.67, 0.631, 12.2], [7.849, 1.303, 7.829], [10.303, 8.498, 8.129], [2.657, 5.803, 8.389], [1.556, 6.084, 9.537], [7.112, 9.356, 7.447], [8.732, 4.411, 6.241], [4.313, 8.902, 7.626], [8.168, 8.371, 5.214], [1.019, 1.713, 9.371], [2.544, 8.572, 9.792], [10.485, 8.121, 9.688], [4.19, 2.051, 7.765], [7.878, 3.098, 5.749], [7.974, 8.049, 16.104], [7.306, 9.958, 16.557], [0.605, 8.404, 19.8], [9.662, 8.633, 15.157], [0.733, 4.305, 23.786], [5.46, 0.609, 14.188], [4.235, 4.305, 23.786], [0.734, 9.554, 23.786], [9.486, 1.896, 21.776], [9.713, 5.624, 18.394], [4.365, 2.593, 16.531], [7.735, 9.553, 23.785], [2.591, 1.542, 16.233], [4.13, 4.265, 17.756], [5.972, 7.005, 19.461], [4.236, 9.553, 23.786], [2.439, 7.156, 19.527], [5.986, 9.871, 21.966], [5.983, 1.898, 21.776], [9.486, 9.87, 21.965], [7.913, 4.348, 16.674], [4.026, 10.336, 16.308], [5.817, 0.866, 16.125], [2.484, 8.403, 23.357], [4.232, 7.113, 23.724], [5.892, 8.066, 15.607], [9.486, 3.154, 23.358], [6.168, 0.986, 18.225], [4.235, 5.738, 22.256], [7.737, 4.304, 23.786], [7.737, 7.112, 23.726], [4.236, 1.864, 23.733], [7.786, 10.132, 18.561], [2.485, 4.623, 21.968], [7.606, 6.955, 17.766], [7.004, 2.32, 15.505], [9.486, 4.618, 21.964], [5.985, 3.153, 23.359], [9.486, 8.403, 23.357], [2.332, 3.221, 18.06], [0.735, 7.112, 23.73], [4.236, 0.491, 22.26], [2.479, 7.149, 21.772], [4.186, 6.222, 20.177], [0.736, 1.863, 23.732], [0.768, 0.689, 20.096], [9.297, 7.338, 19.506], [0.684, 9.866, 18.391], [2.487, 1.901, 21.778], [9.386, 8.768, 17.927], [9.488, 2.21, 19.665], [2.485, 3.155, 23.361], [7.496, 8.558, 19.764], [3.943, 6.506, 15.533], [2.489, 1.938, 19.658], [5.986, 4.621, 21.968], [5.986, 7.146, 21.774], [3.715, 8.348, 16.513], [7.713, 0.887, 20.186], [4.502, 3.149, 19.406], [1.332, 2.948, 15.568], [7.736, 0.488, 22.259], [0.735, 5.74, 22.256], [10.166, 3.198, 17.896], [7.75, 5.963, 20.129], [7.735, 1.862, 23.728], [0.737, 0.491, 22.259], [5.855, 5.196, 18.309], [7.737, 5.738, 22.257], [9.488, 7.146, 21.774], [5.985, 8.404, 23.356], [2.486, 9.875, 21.969], [10.295, 5.925, 14.004], [9.461, 0.747, 18.255], [5.771, 1.843, 19.809], [2.09, 2.685, 12.3], [0.437, 10.097, 12.923], [7.804, 3.329, 19.366], [0.362, 2.15, 12.642], [4.686, 7.991, 18.291], [7.853, 4.898, 18.367], [2.512, 5.62, 18.128], [2.265, 0.692, 18.1], [2.741, 1.041, 14.155], [0.931, 5.888, 20.101], [0.643, 9.508, 14.681], [4.282, 0.792, 20.165], [9.93, 2.308, 15.966], [5.87, 4.78, 14.977], [0.8, 3.292, 20.066], [0.88, 4.537, 18.684], [5.499, 6.618, 14.582], [8.32, 5.573, 12.187], [1.812, 6.292, 13.591], [7.747, 6.646, 14.552]]}, "structure_after_r2SCAN": {"cell_angstrom": [10.5, 10.5, 29.0], "elements": "Si O Si O O O O O O Si O O O O Si Si O Si O Si O O O O Si O Si Si O O Si O O Si Si Si O O O Si O Si O O O Si Si Si Si O O O O O O O O O O O Si Si O O Si O O Si O O O O Hf O O O O O O O O O O O Hf Hf Hf O Hf O O O O O Hf Hf O O Hf O Hf O O O Hf O O O O Hf Hf O O Hf O O O O Hf Hf O O Hf Hf O O Hf O O Hf O O O Hf Hf O O O Hf O Hf O Hf O O O Ti Ti O O O O Ti O O O O Ti O Bi O O Ti Ti O Bi O", "tags": "11101010110010101110000110000110000010011010110111100110111000100001110011112122211211121222111221212222121122212221211121121112211112211221222211111111111111111111111", "positions_angstrom": [[7.317, 0.218, 11.438], [2.041, 4.466, 12.522], [5.084, 8.878, 11.908], [9.895, 1.526, 6.142], [6.102, 4.205, 12.05], [2.95, 8.216, 5.42], [3.972, 10.032, 12.3], [3.954, 6.67, 8.844], [0.006, 0.849, 10.307], [10.248, 0.815, 11.926], [7.539, 0.433, 5.373], [5.524, 9.154, 5.345], [0.723, 0.623, 15.924], [8.316, 4.594, 7.785], [7.107, 4.2, 15.162], [4.426, 3.384, 8.668], [2.096, 9.047, 17.66], [7.201, 4.621, 8.909], [1.97, 2.428, 10.493], [0.412, 2.685, 6.685], [1.203, 8.597, 7.331], [1.874, 0.763, 8.309], [1.94, 2.366, 6.268], [6.875, 5.919, 9.891], [8.662, 5.99, 13.648], [10.326, 4.081, 6.12], [7.068, 9.426, 5.815], [8.041, 10.284, 8.414], [0.317, 2.795, 8.314], [5.014, 8.622, 10.302], [4.066, 0.846, 13.249], [9.375, 7.399, 7.365], [2.1, 6.208, 6.914], [9.219, 7.242, 5.748], [4.06, 9.236, 6.074], [2.875, 1.327, 7.119], [4.146, 2.323, 12.45], [3.12, 4.274, 8.339], [8.546, 5.795, 5.423], [7.279, 4.999, 11.196], [6.565, 9.495, 12.188], [1.636, 7.568, 6.141], [8.33, 4.45, 14.107], [5.764, 4.244, 8.314], [7.81, 3.776, 10.209], [5.426, 2.805, 11.532], [8.265, 1.59, 6.25], [3.982, 8.261, 9.098], [1.371, 7.537, 10.278], [4.627, 3.033, 10.188], [7.622, 10.207, 9.941], [0.289, 7.352, 5.215], [3.415, 0.221, 6.075], [1.382, 7.401, 11.864], [4.9, 7.549, 12.868], [9.588, 9.929, 8.079], [2.106, 8.688, 14.885], [6.386, 1.536, 11.423], [8.67, 0.6, 12.203], [7.849, 1.303, 7.829], [10.303, 8.498, 8.129], [2.657, 5.803, 8.389], [1.556, 6.086, 9.536], [7.112, 9.356, 7.447], [8.732, 4.411, 6.241], [4.313, 8.902, 7.626], [8.168, 8.371, 5.214], [1.022, 1.722, 9.359], [2.526, 8.576, 9.76], [10.473, 8.113, 9.689], [4.19, 2.051, 7.765], [7.878, 3.098, 5.749], [7.897, 8.541, 15.914], [7.189, 10.389, 16.393], [0.575, 9.065, 19.619], [9.637, 8.978, 15.006], [0.698, 4.975, 23.532], [5.4, 0.777, 14.089], [4.199, 4.976, 23.532], [0.698, 10.225, 23.533], [9.45, 2.566, 21.523], [9.639, 6.187, 18.121], [4.295, 3.025, 16.234], [7.699, 10.224, 23.532], [2.553, 1.979, 15.994], [4.078, 4.982, 17.249], [5.925, 7.588, 19.257], [4.2, 10.224, 23.532], [2.402, 7.79, 19.319], [5.95, 10.541, 21.713], [5.947, 2.568, 21.523], [9.45, 10.541, 21.712], [7.804, 4.687, 16.531], [3.907, 10.747, 16.15], [5.697, 1.295, 15.987], [2.448, 9.074, 23.103], [4.196, 7.784, 23.47], [5.753, 8.453, 15.43], [9.45, 3.824, 23.105], [6.129, 1.529, 18.024], [4.2, 6.409, 22.002], [7.701, 4.975, 23.533], [7.702, 7.782, 23.473], [4.2, 2.534, 23.48], [7.758, 10.7, 18.36], [2.449, 5.293, 21.714], [7.534, 7.478, 17.526], [6.976, 2.622, 15.269], [9.45, 5.288, 21.71], [5.95, 3.824, 23.106], [9.45, 9.073, 23.104], [2.326, 3.908, 17.738], [0.699, 7.782, 23.477], [4.201, 1.162, 22.007], [2.443, 7.82, 21.519], [4.141, 6.827, 19.958], [0.7, 2.534, 23.478], [0.698, 1.374, 19.839], [9.32, 7.899, 19.288], [0.641, 10.47, 18.183], [2.451, 2.572, 21.525], [9.352, 9.328, 17.738], [9.489, 2.804, 19.406], [2.449, 3.826, 23.107], [7.46, 9.122, 19.524], [4.005, 6.647, 15.758], [2.501, 2.648, 19.377], [5.95, 5.292, 21.715], [5.95, 7.817, 21.521], [3.65, 8.764, 16.365], [7.74, 1.493, 19.935], [4.49, 3.753, 19.014], [1.266, 3.31, 15.256], [7.7, 1.159, 22.005], [0.699, 6.411, 22.003], [10.18, 3.751, 17.619], [7.716, 6.556, 19.886], [7.699, 2.532, 23.475], [0.701, 1.161, 22.006], [5.78, 5.795, 18.062], [7.702, 6.408, 22.003], [9.452, 7.817, 21.521], [5.949, 9.074, 23.103], [2.45, 10.545, 21.716], [10.185, 6.294, 13.953], [9.417, 1.346, 17.944], [5.713, 2.513, 19.544], [2.001, 2.762, 12.308], [0.521, 10.175, 12.778], [7.786, 3.934, 19.176], [0.258, 2.226, 12.577], [4.598, 8.586, 18.144], [7.767, 5.467, 18.15], [2.448, 6.277, 17.913], [2.216, 1.336, 17.897], [2.64, 1.271, 13.936], [0.814, 6.575, 19.832], [0.678, 9.764, 14.571], [4.224, 1.459, 19.924], [9.87, 2.679, 15.792], [5.773, 5.054, 14.894], [0.793, 3.966, 19.801], [0.839, 5.165, 18.404], [5.468, 6.912, 14.546], [8.226, 5.931, 12.086], [1.737, 6.346, 13.579], [7.616, 7.003, 14.441]]}, "run_times": ["melt and quench of 2 cells with the learned potential PET-MAD, 64 runs (167 atoms): 2,158 to 6,281 s each on 4 vCPUs (AMD EPYC, Intel Xeon).", "r²SCAN relaxation, 128 runs (167 atoms): 103 to 1,185 s each on 16 vCPUs (AMD EPYC, Intel Xeon).", "HSE06 single point, 4 runs (167 atoms): 488 to 725 s each on 16 vCPUs (AMD EPYC, Intel Xeon)."]}